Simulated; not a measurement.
{"formula": "BaYSe2", "space_group": "R-3m", "property": "optical response and colour of a metal", "method": {"name": "r²SCAN+rVV10", "program": "dft", "known_error": "In our tests on 21 metals, its reflectance near 633 nm missed the measured one by 4 percentage points in the median, but by 19 to 28 in copper, TiN and AuAl₂, and in an earlier test by 38 in VN."}, "notes": ["The spectrum is that of independent particles, without local fields or spin–orbit coupling. The free electrons' damping isn't calculated, but taken as 0.1 eV. The transitions between bands are smeared by 0.1 eV, and their lifetimes, which would smooth peaks and dips, are left out.", "A reflectance is a flat surface's at normal incidence, and the colour is that of its mirror reflection in daylight. They and ε are means over polarisations. The film is free-standing and has that mean ε, and the sunlight is AM1.5G. The sphere is far smaller than the wavelength, and a value for a range is a mean over photon energy. The dip is the lowest clear local minimum from 390 to 750 nm, and its place is only rough.", "The lowest plasmon is taken as the first energy at which ε₁ rises through zero with an ε₂ under 2, or under 5 if that zero is sharp. The strongest peak of energy loss can lie far higher."], "values": {"unscreened_plasma_energy_of_free_electrons_eV": 4.25, "least_unscreened_plasma_energy_over_polarisations_eV": 4.12, "polarisation_of_plasmon_and_onset": "none, as they are those of the mean ε", "lowest_plasmon_eV": 1.88, "interband_onset_eV": null, "width_of_clear_window_above_plasmon_eV": 1.44, "reflectance_percent": {"450 nm": 10, "550 nm": 4, "633 nm": 7, "650 nm": 13}, "permittivity_at_633_nm": {"ε1": 0.48, "ε2": 0.85}, "dip_in_reflectance": {"wavelength_nm": 590, "reflectance_percent": 3}, "interband_ε2": {"0.5 eV": 8.6, "0.75 eV": 3.1, "1 eV": 1.7, "1.25 eV": 1.1, "1.5 eV": 0.74, "2 eV": 0.6, "3 eV": 0.38, "5 eV": 5.6}, "colour_CIELAB": {"L*": 26, "a*": 13, "b*": -19, "C*": 23}, "sunlight_absorbed_by_an_opaque_piece_percent": 53, "daylight_through_a_10_nm_film_percent": 92, "width_of_hyperbolic_range_eV": 0.0, "absorption_of_a_small_sphere_in_water_um2_per_um3": {"400 to 700 nm": 6.2, "700 to 1350 nm": 38}, "mean_interband_ε2_from_800_to_2500_nm": 2.4}, "structure": {"cell": {"a": 4.249, "c": 21.99}, "sites": [["Ba", "3a", 0, 0, 0], ["Y", "3b", 0, 0, 0.5], ["Se", "6c", 0, 0, 0.2378]], "relaxed_in": "r²SCAN+rVV10", "starting_structure": "a calculated one from the Alexandria database"}, "ground_state": {"method": "r²SCAN+rVV10", "program": "dft", "energy_above_hull_meV_per_atom": 6, "magnetic_order": "none"}, "notes_on_the_results": {"notes": ["The free electrons' plasma energy is 4.25 eV (4.3 across c and 4.1 along c). With the transitions between bands, the lowest plasmon lies at 1.88 eV, where the mean ε₁ rises through zero and ε₂, with the free electrons' part, is 0.90. By axis, the lowest plasmons are: 1.89 eV across c and 1.87 eV along c.", "Up to 8 eV, the mean ε₂ of the transitions between bands has a local peak of 8.3 at 6.0 eV. It is already over 1 at 0.3 eV, the lowest energy that is looked at, so no onset is given. But it falls under 1 higher up. Counting only energies below 5 eV, it stays there longest from 1.28 eV, and that stretch ends at 3.32 eV. It stays under 1 from the plasmon up to 3.32 eV, which is a clear window of 1.44 eV.", "At 633 nm, depending on the polarisation, it reflects 9% across c and 5% along c, a contrast of 4 points.", "Between 0.5 and 5 eV, a small sphere of it in water absorbs with its most prominent peak at 1.50 eV, where its cross-section for each volume is 124 μm² per μm³ and ε is −3.3 + 1.1i for the polarisation that absorbs most. The sphere's plasmon needs ε₁ near −3.5 and a small ε₂.", "From 7.01 eV to 7.45 eV, ε₁ is negative for one polarisation and positive for another. But to count as hyperbolic it has to be larger in size than ε₂ in both, and no such range is 0.05 eV wide. Within that stretch it comes nearest at 7.30 eV, where ε is −0.79 + 6.7i across c and 0.92 + 7.8i along c."]}, "run_times": {"this_property": ["r²SCAN+rVV10 single point with independent-particle optics (4 atoms, 500 k-points, 69 bands, k·p interpolation between the k-points): 27 s on 4 vCPUs (AMD EPYC)."]}}